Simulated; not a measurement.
{"formula": "TiFeRuGe", "space_group": "F-43m", "property": "effective masses", "method": {"name": "r²SCAN without spin–orbit coupling or phonons, as the bare bands' conductivity masses, averaged over each edge's carriers at 300 K", "program": "The DFT code and BoltzTraP2 26.3.1", "known_error": "We have no test on the edges of a gap that may lie between d levels, whose masses depend strongly on the functional."}, "notes": ["The distance to the next band is the least at one k-point, among the states within 0.1 eV of the edge.", "Coordinates of k are in the reciprocal axes of the conventional cell.", "The remaining notes are on the crystal's structure and ground state.", "r²SCAN puts the magnetic metals Cr, Fe and Co too low in energy beside many of their compounds, so one that has been made can seem unstable, most of all where that element is among its competing phases.", "In an intermetallic compound, boride, carbide or silicide of a transition metal, the gap in r²SCAN can be too wide as well as too narrow."], "caution": "Some of these results are doubtful; see the notes after them.", "structure": {"cell": {"a": 5.907}, "sites": [["Ti", "4a", 0, 0, 0], ["Fe", "4c", 0.25, 0.25, 0.25], ["Ru", "4d", 0.75, 0.75, 0.75], ["Ge", "4b", 0.5, 0.5, 0.5]], "relaxed_in": "r²SCAN", "starting_structure": "a calculated one from the Open Quantum Materials Database"}, "values": {"electron_mass_mₑ": 1.7, "electron_density_of_states_mass_mₑ": 8.2, "effective_density_of_conduction_states_at_300_K_per_cm3": 5.9e+20, "conduction_bottom_at": "near k = (0.85, 0, 0)", "distance_to_the_next_conduction_band_eV": 0.0, "hole_mass_mₑ": 0.31, "hole_density_of_states_mass_mₑ": 0.66, "effective_density_of_valence_states_at_300_K_per_cm3": 1.3e+19, "valence_top_at": "Γ", "distance_to_the_next_valence_band_eV": 0.0}, "ground_state": {"method": "r²SCAN", "program": "dft", "energy_above_hull_meV_per_atom": 84, "magnetic_order": "none"}, "notes_on_the_results": {"notes": ["Three bands meet at the valence top, to within 5 meV.", "HSE06 puts the conduction bottom at X, so the electrons' masses may differ from these.", "The gap of these bands, 0.40 eV, is well under HSE06's with spin–orbit coupling, 1.34, but HSE06 can overstate the gaps of such compounds, so either may be the nearer."]}, "run_times": {"this_property": ["r²SCAN single point with band energies, 7 runs (4 atoms, 432 k-points): from 5 s (bands at 1 k-point) to 16 s (bands at 320 k-points) on 4 vCPUs (AMD EPYC), summing to 63 s.", "BoltzTraP2, band interpolation and Boltzmann transport (4 atoms, 6 bands, 487 irreducible k-points): 45 s on 4 vCPUs (Intel Xeon).", "Together these used 7.2 vCPU-minutes."]}}